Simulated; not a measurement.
{"formula": "ErCoC2", "space_group": "Amm2", "property": "relaxed structure and formation energy", "method": {"name": "r²SCAN", "program": "our DFT code", "known_error": "On compounds of trivalent lanthanides with 4f in the core in our tests, it missed measured volumes by 1.5% and five formation enthalpies by 0.1 eV per atom on average. Its competing phases and elements may have used any of our builds. Put on one zero, their energies agreed within 0.13 meV per atom in nine of ten, but about one magnetic run in fifty ended in another state."}, "notes": ["A learned potential took the relaxation's first steps, and DFT finished it. No distortion of lower symmetry was looked for, except any that an order of spins or orbitals brings, so the crystal may be unstable against one.", "The hull is built from a list of measured and predicted phases of these elements, in the same method. Most of those were relaxed by a learned potential and then loosely by DFT, which in a few left the potential's cell as it was.", "The states at the Fermi level are averaged over about 0.1 eV.", "Er is calculated as trivalent, with its 4f electrons held in the core, so their moment and levels are left out. Its PAW file is pslibrary's, regenerated with an added f projector that was set by agreement with VASP.", "Holding 4f in the core leaves false steps in formation energy from one lanthanide to the next. The energy above the hull mostly cancels these steps. r²SCAN puts the magnetic metals Cr, Fe and Co too low in energy beside many of their compounds, so one that has been made can seem unstable, most of all where that element is among its competing phases. In our tests, the formation energies of CoSb, Co₂P, Zr₂Co, HfCo₂, FeGe, FeSi and Cr₃Si lay about 0.1 to 0.2 eV per atom above measured ones, but those of Pt's alloys with Cr or Fe (CrPt₃, FePt, FePt₃ and Fe₃Pt) lay about as far below. A frozen 4f shell overstates the lanthanides' contraction."], "caution": "Some of these results are doubtful; see the notes after them.", "structure": {"cell": {"a": 3.499, "b": 4.456, "c": 5.933}, "sites": [["Er", "2a", 0, 0, 0], ["Co", "2b", 0.5, 0, 0.3842], ["C", "4e", 0.5, 0.1544, 0.693]], "relaxed_in": "r²SCAN", "before_relaxation": {"source": "a calculated one from the Materials Project", "space_group": "Amm2", "cell": {"a": 3.494, "b": 4.46, "c": 5.939}, "sites": [["Er", "2a", 0, 0, 0], ["Co", "2b", 0.5, 0, 0.3837], ["C", "4e", 0.5, 0.1543, 0.6928]]}}, "values": {"formation_energy_eV_per_atom": -0.419, "energy_above_hull_meV_per_atom": 0, "band_gap_eV": 0.0, "states_at_fermi_level_per_eV_per_atom": 0.35, "unenhanced_sommerfeld_coefficient_mJ_per_K2_per_mol_of_atoms": 0.83, "density_g_per_cm3": 8.98, "volume_Å3_per_atom": 11.56, "magnetic_order_without_4f_moments": "none", "dimensions_of_bonding": 3, "is_polar": true, "nearest_neighbours_Å": {"C–C": 1.38, "Co–C": 1.91, "Er–C": 2.6}, "neighbours": {"Er": "8 C (4 at 2.60 and 4 at 2.62 Å) and 6 Co (2 at 2.87 and 4 at 2.91 Å)", "Co": "4 C (2 at 1.91 and 2 at 1.96 Å) and 6 Er (2 at 2.87 and 4 at 2.91 Å)", "C": "1 C at 1.38 Å, 2 Co at 1.91 and 1.96 Å and 4 Er (2 at 2.60 and 2 at 2.62 Å)"}, "shortest_distances_of_other_pairs_Å": {"Er–Er": 3.5, "Co–Co": 3.5}, "lowest_mixture_of_other_formulas": [{"formula": "Er2CoC4", "space_group": "Ibam", "share_of_atoms": 0.875, "formation_energy_eV_per_atom": -0.406, "structure_is_by_analogy": true}, {"formula": "Co", "share_of_atoms": 0.125}], "energy_above_that_mixture_meV_per_atom": -63}, "notes_on_the_results": {"notes": ["Through its 8 C, Er shares faces with 2 Er, edges with 4 Er and 8 Co, and corners with 8 Er. Through its 4 C, Co shares edges with 8 Er, and corners with 4 Co (Co–C–Co 147°).", "The formation energy is relative to hcp Er (taken without spin, though weak 5d moments would lower that metal by about 20 meV per atom in r²SCAN with 4f frozen), ferromagnetic fcc Co (lower in r²SCAN than its usual form) and graphite.", "Another structure of this formula, one built by analogy with a form of CeCoC₂, in space group Cc, lies 2 meV per atom above the crystal, which counts as a tie, and has nearly the same volume.", "The relaxed crystal is itself among the listed phases, one from the Materials Project, and the Materials Project or the COD lists a sample in its space group.", "No lower state came from starting with parallel or opposed spins."]}, "run_times": {"relaxation_and_ground_state": ["The learned potential PET-OMat, first guess at the structure, which DFT may not use (4 atoms): 10 s on 4 vCPUs (AMD EPYC).", "Our DFT code, r²SCAN single point, 11 runs: from 8 s (4 atoms, 720 k-points, light settings) to 60 s (8 atoms, 320 k-points, spin-polarised, light settings) on 4 vCPUs, summing to 3.6 min.", "Our DFT code, r²SCAN relaxation (4 atoms, 900 k-points, 7 steps): 18 s on 4 vCPUs (AMD EPYC).", "Our DFT code, r²SCAN relaxation (4 atoms, 4,500 k-points, 10 steps): 26 s on 16 vCPUs (AMD EPYC).", "Our DFT code, r²SCAN single point with band energies (4 atoms, 972 k-points, bands at 726 k-points): 19 s on 4 vCPUs (AMD EPYC).", "Together these used 25 vCPU-minutes."]}}